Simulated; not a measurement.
{"material": "A free film of polar orthorhombic (Pca2₁) ZrO2 with (100) faces, 3 layers of cations thick, at its crystal's own lattice, bare", "series": ["A free film of polar orthorhombic (Pca2₁) ZrO2 with (100) faces, at its crystal's own lattice, bare. What changes is the thickness.", "A free film of a compound in the phase polar orthorhombic (Pca2₁) with (100) faces, 3 layers of cations thick, at its crystal's own lattice, bare. What changes is the compound.", "A free film of ZrO2 with faces that come from the fluorite cube's {100}, 3 layers of cations thick, at its crystal's own lattice, bare. What changes is the phase and its face."], "method": "Plane-wave PAW DFT in VASP 6.6.1, with static nuclei and a 600 eV cutoff, on a neutral periodic film of Zr6O12 with 14 Å of vacuum and a dipole correction. It was cut from the crystal's r²SCAN+rVV10 structure (indexed on a cell of 5.273, 5.062 and 5.085 Å at 90.0°, 90.0° and 90.0°), with a face of 5.062 × 5.085 Å at 90.0°. Energies are on a 2×2 k-mesh that is shifted off Γ. Levels are on a 2×2 one with Γ, which can miss a band's edge, and so are HSE06's energies, as differences from r²SCAN+rVV10's. One-shot HSE06 is HSE06's energy and levels on r²SCAN+rVV10's orbitals, without self-consistency. There is no vibrational energy, substrate or electrode. The learned potential PET-MAD, with an electrostatic term of ours, relaxed 157 arrangements of a face on 1 cut between the layers of cations, with the inside held, and then 16 whole films. It also relaxed 18 starts made from the forms that like films take at another thickness or strain, in a smaller cell or in a like compound. This film comes from such a start. With steps from PET-MAD, r²SCAN+rVV10 relaxed 4 structures, and this is the lowest that keeps the phase. The others ended -1.62, -1.62 and -1.62 eV from it. One that only DFT keeps may have little or no barrier against leaving its phase. No larger cell was searched, and no other phase unless this film or a like one fell into it. Every atom was free, with no symmetry. The other functionals' values are single points on that structure and on its crystal's. By our own marks, a film keeps its phase if at most a twentieth of its middle layers' bonds break, as few are new, and as vectors they lie within 0.35 Å of the crystal's on average. A bond that moves by over 1.2 Å counts as broken.", "known_errors": ["r²SCAN+rVV10's bare surface energies, as means over Wulff shapes, against 17 measured on oxides, nearly all by calorimetry on powders: 28% off on average (our mark is 25%), and 7 are too large in size; the changes between them are 79% off (mark 50%), and 37 of 49 go the right way. This missed our marks. The measurements disagree too: monoclinic ZrO2 has 3.45 J/m² by its heat of solution (Radha et al., 2009), and 1.93 by that of adsorbing water (Drazin and Castro, 2015).", "r²SCAN+rVV10's shifts of the outer atoms, against 18 from diffraction on TiO2, Al2O3, MgO and ZnO: 64% off on average (our mark is 40%), and 12 are too large in size; 16 of 18 have the right sign. This missed our marks.", "The crystals' ionisation energies in HSE06, one-shot or self-consistent, against 9 from photoemission on oxides and GaN: 7% off on average (our mark is 10%), and 3 are too large in size; the changes between them are 71% off (mark 50%), and 24 of 27 go the right way. This missed our marks.", "A search with twice the effort, from another seed, found a lower form, by over 0.02 J/m², in 0 of 40 bare films that keep their phase. The largest gain was 0.00 J/m², or 0% of their mean surface energy.", "The records give the forms so found, but a film with no such start may have missed as much.", "In PBEsol, Quantum ESPRESSO's energies for each area differ from VASP's by 1.1% on average, in 82 of our bare films.", "On average over the 319 of our bare ZrO2 films that had both, one-shot HSE06 differs from self-consistent HSE06 by 0.2% in the energy for each area, +0.05 eV (+0.6%) in the ionisation energy and +0.12 eV (+2.4%) in the gap."], "doubts": ["Some of these results are doubtful; see the notes after them."], "thickness_at_the_crystal's_density_nm": 0.79, "r²SCAN+rVV10_phase": "Of the 28 bonds that its middle has as cut, it has broken 1, and it has made 1 new. As vectors they lie 0.28 Å from the crystal's. The coordination there is 6.4. So it keeps its phase. It is only metastable, as another film that was found lies 1.62 eV a cell (270 meV per cation) lower in r²SCAN+rVV10, at the same lattice. Of the 28 bonds that that one's middle has as cut, it has broken 0, and it has made 0 new. As vectors they lie 0.51 Å from the crystal's. The coordination there is 5.1. So it has left its phase, as it was cut. Of the compound's crystals that we calculated, each turned and strained to fit, the nearest to its middle is tetragonal (P4₂/nmc), with the atoms a root-mean-square 0.09 Å off, and the next is cubic P-43m (the rhombohedral R3m phase before any strain), at 0.23 Å.", "energies": {"about": "The film's energy over that of its crystal, for the area of its two faces, so it's their mean.", "surface_energy_J_per_m2": {"r²SCAN+rVV10": 2.153, "r²SCAN": 1.906, "PBEsol": 1.793, "LDA": 2.057, "one-shot HSE06": 1.77, "HSE06": 1.768, "spread_as_percent_of_the_main_value": 18}, "the_compound's_usual_phase": "monoclinic (P2₁/c)", "the_film's_energy_over_that_phase's_crystal_meV_per_cation": {"r²SCAN+rVV10": 1187.7, "r²SCAN": 1070.5, "PBEsol": 1012.5, "LDA": 1141.6, "one-shot HSE06": 1010.0, "HSE06": 1009.4}, "its_own_crystal's_part_of_that_meV_per_cation": {"r²SCAN+rVV10": 34.8, "r²SCAN": 50.0, "PBEsol": 52.3, "LDA": 40.1, "one-shot HSE06": 62.4, "HSE06": 62.7}}, "r²SCAN+rVV10_stress": {"about": "The film's stress beyond its crystal's, as the mean of its two faces. It's positive where a face would shrink, and x is along the cell's first axis.", "surface_stress_N_per_m": {"xx": -0.79, "yy": 0.1, "xy": 3.66}}, "r²SCAN+rVV10_polarisation": {"cations'_mean_shift_against_the_anions_along_x_y_and_the_normal_A": {"in_the_crystal": [0.0, -0.289, 0.0], "in_the_film's_middle": [0.071, -0.213, 0.0]}, "about_that_shift": "The film's is the crystal's, plus the mean change in each middle cation's offset from the centre of the 8 anions that are its nearest in the unstrained crystal. ", "that_shift_in_the_middle_along_the_crystal's_as_percent_of_it": 74}, "levels_eV": {"the_top's_vacuum_over_the_bottom's": {"r²SCAN+rVV10": -0.23, "r²SCAN": -0.23, "PBEsol": -0.19, "LDA": -0.21, "HSE06": -0.27}, "about_the_edges": "Against the vacuum beside each face. The film's own edges are its last filled and first empty levels, wherever in the film they lie. The crystal's edges are those of the bulk, placed by the mean potential at the middle layers' cations, so they leave out surface states and confinement.", "the_film's_own_edges": {"r²SCAN+rVV10": {"top": {"ionisation_energy": 7.16, "electron_affinity": 3.53}, "bottom": {"ionisation_energy": 7.4, "electron_affinity": 3.76}, "gap": 3.64}, "one-shot HSE06": {"top": {"ionisation_energy": 7.91, "electron_affinity": 3.08}, "bottom": {"ionisation_energy": 8.15, "electron_affinity": 3.32}, "gap": 4.83}, "HSE06": {"top": {"ionisation_energy": 7.86, "electron_affinity": 3.15}, "bottom": {"ionisation_energy": 8.13, "electron_affinity": 3.42}, "gap": 4.71}}, "the_crystal's_edges": {"r²SCAN+rVV10": {"top": {"ionisation_energy": 7.62, "electron_affinity": 3.24}, "bottom": {"ionisation_energy": 7.86, "electron_affinity": 3.48}, "gap": 4.38}, "one-shot HSE06": {"top": {"ionisation_energy": 8.37, "electron_affinity": 2.76}, "bottom": {"ionisation_energy": 8.61, "electron_affinity": 3.0}, "gap": 5.61}, "HSE06": {"top": {"ionisation_energy": 8.38, "electron_affinity": 2.87}, "bottom": {"ionisation_energy": 8.65, "electron_affinity": 3.14}, "gap": 5.51}}}, "r²SCAN+rVV10_structure": {"about": "Coordinations are Hoppe's effective ones, with their weighted bond lengths. An anion's charge is Bader's, with its hydrogens'. A face's anions are those down to 1.2 Å under its outer layer of cations.", "space_group_within_0.05_A": "P1", "its_cut_leaves_two_like_faces": true, "the_crystal": {"coordination": 6.8, "bond_A": 2.148, "bader_charge_e": 2.68, "anions": ["4 O on 3 cations at 2.12 Å, -1.33 e", "4 O on 4 cations at 2.19 Å, -1.35 e"]}, "layers_of_cations_from_the_top": {"coordination": [4.8, 6.4, 4.8], "bond_A": [2.06, 2.124, 2.053], "bader_charge_e": [2.6, 2.67, 2.57]}, "spacings_between_them_A": [2.693, 2.602], "their_changes_from_the_crystal's_percent": [2.1, -1.3], "each_face's_anions_and_any_foreign_ones_inside": {"top": ["2 O on 2 cations at 2.03 Å, -1.27 e", "2 O on 3 cations at 2.10 Å, -1.34 e"], "bottom": ["2 O on 2 cations at 1.97 Å, -1.20 e", "1 O on 3 cations at 2.16 Å, -1.36 e"]}, "cell_A": [[5.062, 0.0, 0.0], [0.0, 5.085, 0.0], [0.0, 0.0, 21.5]], "fractional_positions": {"O": "0.5133 0.9547 0.6737; 0.0030 0.4908 0.6618; 0.0607 0.0313 0.5866; 0.5209 0.4516 0.5795; 0.5530 0.9601 0.5536; 0.0544 0.5446 0.5329; 0.9739 0.0509 0.4563; 0.4832 0.4706 0.4485; 0.4726 0.9859 0.4408; 0.9201 0.5931 0.3987; 0.0567 0.1404 0.3367; 0.5465 0.9676 0.3263", "Zr": "0.7516 0.2005 0.6287; 0.2698 0.7227 0.6210; 0.2855 0.2181 0.5104; 0.7523 0.7201 0.4888; 0.7322 0.2200 0.3838; 0.2316 0.8469 0.3734"}}, "notes_on_the_results": {"doubts": ["Any faces with which it leaves its phase are passed over, so its faces needn't be those that it has at other thicknesses.", "No barrier towards the lower film was calculated, so this one may only rest on a shoulder on the way there."]}, "run_times": ["a crystal's r²SCAN+rVV10 relaxation in VASP, with steps from PET-MAD, 10 runs (12 to 24 atoms): 274 to 1,537 s each on 16 vCPUs (AMD EPYC, Intel Xeon).", "a search of the faces with the learned potential PET-MAD, 2 runs (18 atoms): 109 to 175 s each on 16 vCPUs (AMD EPYC, Intel Xeon).", "a film's r²SCAN+rVV10 relaxation in VASP, with steps from PET-MAD, 4 runs (18 atoms): 342 to 1,114 s each on 8 vCPUs (AMD EPYC, Intel Xeon).", "relaxations with the learned potential PET-MAD, 3 runs (18 atoms): 32 to 56 s each on 8 vCPUs (AMD EPYC, Intel Xeon).", "a film's single points in VASP, in r²SCAN+rVV10, r²SCAN, PBEsol and the LDA, with Bader's charges by critic2 (18 atoms): 358 s on 8 vCPUs (AMD EPYC).", "a film's one-shot HSE06 single point in VASP, after one in r²SCAN+rVV10 (18 atoms): 154 s on 16 vCPUs (AMD EPYC).", "a film's HSE06 single point in VASP, after one in r²SCAN+rVV10 (18 atoms): 492 s on 16 vCPUs (AMD EPYC).", "a crystal's single points in VASP, in r²SCAN+rVV10, r²SCAN, PBEsol and the LDA, with Bader's charges by critic2 (12 atoms): 202 s on 8 vCPUs (AMD EPYC).", "a crystal's one-shot HSE06 single point in VASP, after one in r²SCAN+rVV10, 3 runs (12 atoms): 118 to 197 s each on 8 vCPUs (AMD EPYC).", "a crystal's HSE06 single point in VASP, after one in r²SCAN+rVV10 (12 atoms): 620 s on 16 vCPUs (AMD EPYC).", "a crystal's single points in VASP, in r²SCAN+rVV10, r²SCAN, PBEsol and the LDA, with Bader's charges by critic2, 2 runs (12 atoms): 179 to 240 s each on 16 vCPUs (AMD EPYC).", "a crystal's HSE06 single point in VASP, after one in r²SCAN+rVV10, 2 runs (12 atoms): 1,148 to 1,197 s each on 32 vCPUs (AMD EPYC).", "a crystal's r²SCAN+rVV10 relaxation in VASP, with steps from PET-MAD, 2 runs (12 atoms): 330 to 446 s each on 8 vCPUs (Intel Xeon)."]}